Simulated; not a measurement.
{"formula": "MnPd9In2", "space_group": "P4/mmm", "property": "magnetic moments under pressure", "method": {"name": "r²SCAN, from cells of slightly less and more volume with the shape and atoms relaxed, at 0 K", "program": "dft", "known_error": "In our tests of r²SCAN on three strongly magnetic metals, the net moment's fall with pressure was within 12% of the measured one in two of them, but three times too small in YFe₂, and in 29 crystals whose d ln m/d ln V was 1 or more, another meta-GGA found no magnetic order in half, and typically differed by a factor of two in the rest."}, "notes": ["The remaining notes are on the crystal's structure and ground state.", "r²SCAN can give a metal moments that are too large, or that the real one lacks, and can choose the wrong order."], "values": {"log_moment_slope_with_log_volume": 0.31, "hydrostatic_bulk_modulus_GPa": 161}, "structure": {"cell": {"a": 3.978, "c": 11.819}, "sites": [["Mn", "1a", 0, 0, 0], ["Pd", "1c", 0.5, 0.5, 0], ["Pd", "2e", 0, 0.5, 0.5], ["Pd", "2h", 0.5, 0.5, 0.3291], ["Pd", "4i", 0, 0.5, 0.1602], ["In", "2g", 0, 0, 0.3308]], "relaxed_in": "r²SCAN", "starting_structure": "a calculated one from the Alexandria database"}, "ground_state": {"method": "r²SCAN", "program": "dft", "energy_above_hull_meV_per_atom": 22, "magnetic_order": "antiferromagnetic"}, "notes_on_the_results": {"notes": ["With 2% less and more volume (steps of 0.02 in ln V), and the shape and atoms relaxed, in the same magnetic order, the pressure changes by +3.39 and −3.04 GPa, which is a bulk modulus of 161 GPa. Each 1% of volume changes a by 0.34% and c by 0.33%.", "The integral of the spin density's size, which is 0.44 μB per atom, changes by −0.62% when squeezed and by +0.60% when stretched, so d ln m/d ln V is 0.31."]}, "run_times": {"this_property": ["r²SCAN relaxation in a fixed cell, 5 runs (24 atoms, 324 k-points, spin-polarised): from 69 s to 1.7 min (both of those: 1 step) on 16 vCPUs, summing to 7.5 min."]}}